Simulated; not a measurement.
{"material": "amorphous Si₇₉C₁₃H₈ at 2.347 g/cm³", "family": "covalent amorphous films", "design": {"base": "Si", "second": "H", "second_percent": 8, "third": "C", "third_percent": 13, "fourth": null, "fourth_percent": 0, "packing": 100}, "nominal_atomic_percent": {"C": 13.0, "H": 8.0, "Si": 79.0}, "method": "One cell of this glass, which learned potentials quenched from the melt and DFT then relaxed. One cell's values scatter about the glass's. Springs hindered gas molecules from forming while it was hot, and where there is Si they also hinder any O from bonding to C or H. The density is an input. So fast a quench leaves far more dangling bonds than a real film has, and the composition may really crystallise or unmix. VASP then calculated the cells in r²SCAN+rVV10 at one k-point, without spin. A cell counts as relaxed if no force is over 0.15 eV/Å. A learned potential proposes how the ions follow a strain or a field, and directions in which it slides are pinned. That can leave one cell's modulus a fifth too high. The moduli are Voigt's averages, an upper bound. Neighbours are counted within 0.4 Å of the sum of their covalent radii but not across four-membered rings, and their means are over the atoms other than hydrogen. The mean bond length averages each kind of bond's median, and leaves out bonds to hydrogen. The formation energy is from the elements' crystals and molecules, whose runs had their own cutoff and k-meshes, with no correction. The electrons' responses are plain r²SCAN's. The spectrum is of independent electrons on a finer mesh, with the empty bands raised by HSE06's shift. The index is at 633 nm, from ε∞ in a finite field, with that spectrum's dispersion. A defect's absorption can pull a cell's index below √ε∞.", "check_against_measurements": {"summary": "Against measurements on deposited films, at their measured densities, this method's mean error, and its root-mean-square error in a change, were: Young's modulus 15% high and 31% (9 cases, and 4 with no value); index 31% high and 76% (10 cases, and 7 with no value); dielectric constant κ 4% low and 23% (13 cases, and 1 with no value). Over amorphous materials of all sorts, they were 1% high and 2% for 50 bond lengths, and 1% high and 13% for 53 coordination numbers. The index did no better than predicting no change. No formation energy or thermal conductivity was compared.", "properties": {"Young's modulus": {"bar": "missed, with an error in a change of 31%, against a bar of 22% and 143% for predicting no change", "least_change_taken_as_resolved": "37%"}, "dielectric constant κ": {"bar": "missed, with an error in a change of 23%, against a bar of 15% and 40% for predicting no change", "least_change_taken_as_resolved": "27%"}, "mean bond length": {"bar": "missed, with an error in a change of 2.7% among films, against a bar of 2% and 22% for predicting no change", "least_change_taken_as_resolved": "4%"}, "mean coordination number": {"bar": "missed, with an error in a change of 13% (15% among films), against a bar of 10% and 69% for predicting no change", "least_change_taken_as_resolved": "17%"}}, "failed": {"refractive index": "an error in a change of 76%, against a bar of 3.5% and 18% for predicting no change"}}, "atoms_in_the_cell": {"C": 14, "H": 8, "Si": 83}, "density_g_per_cm3": 2.347, "youngs_modulus_gpa": 127.819, "mean_coordination": 3.918, "mean_bond_length_angstrom": 2.256, "formation_energy_ev_per_atom": 0.281, "pressure_gpa": -1.853, "bulk_modulus_gpa": 78.822, "shear_modulus_gpa": 51.97, "failures": [], "structure_from_the_learned_potential": {"cubic_cell_side_angstrom": 12.105, "positions_angstrom": {"C": [[2.256, 10.562, 6.639], [9.923, 11.91, 7.737], [0.147, 11.545, 10.976], [2.046, 10.511, 1.393], [1.76, 9.173, 10.777], [11.525, 10.0, 5.622], [1.828, 7.587, 1.629], [1.653, 10.236, 2.826], [11.667, 0.573, 1.644], [1.698, 11.217, 3.758], [4.532, 7.167, 3.164], [11.928, 9.364, 8.535], [11.169, 0.518, 10.668], [2.551, 9.173, 9.672]], "H": [[6.833, 9.388, 5.394], [4.979, 8.068, 2.721], [1.88, 8.012, 7.337], [4.439, 0.101, 4.464], [2.216, 6.386, 9.406], [6.895, 0.845, 3.878], [1.138, 11.862, 10.607], [3.865, 8.718, 0.278]], "Si": [[4.927, 4.627, 6.577], [5.435, 0.456, 10.196], [12.083, 9.715, 10.418], [10.772, 10.218, 7.274], [0.153, 5.426, 11.365], [0.417, 5.687, 8.946], [8.03, 10.16, 4.933], [7.208, 7.161, 0.311], [7.797, 1.672, 0.529], [1.457, 2.817, 6.492], [9.744, 1.245, 4.562], [9.955, 4.893, 11.194], [7.688, 1.201, 10.33], [9.452, 4.821, 2.43], [0.856, 3.395, 0.129], [0.866, 11.078, 5.436], [1.003, 5.128, 6.637], [6.868, 11.517, 3.441], [6.231, 4.975, 12.078], [10.813, 1.419, 7.375], [1.369, 8.415, 3.276], [6.68, 4.632, 9.767], [4.581, 4.358, 8.866], [8.362, 9.834, 9.897], [4.649, 10.865, 3.807], [9.101, 5.071, 5.958], [11.172, 6.437, 5.848], [2.845, 4.414, 3.194], [11.018, 8.949, 0.32], [9.51, 3.402, 7.543], [9.548, 3.227, 0.658], [0.447, 1.65, 2.96], [3.843, 2.331, 9.903], [3.126, 3.225, 11.961], [3.22, 1.657, 5.386], [1.644, 9.343, 7.975], [3.897, 2.564, 1.962], [5.375, 2.607, 5.477], [7.465, 11.499, 1.189], [7.597, 2.762, 8.638], [7.981, 6.791, 2.538], [8.678, 9.206, 7.68], [11.281, 1.703, 0.143], [6.662, 1.256, 6.978], [2.575, 0.806, 3.263], [1.974, 1.697, 8.554], [5.168, 9.415, 7.501], [11.278, 7.541, 8.196], [10.898, 4.015, 9.253], [11.895, 1.81, 9.419], [2.404, 8.917, 0.434], [6.811, 5.985, 5.944], [0.006, 1.245, 5.378], [5.451, 11.068, 12.071], [9.235, 8.654, 3.49], [3.936, 5.455, 11.998], [3.264, 7.628, 4.546], [6.158, 3.061, 1.479], [6.091, 6.103, 3.712], [6.28, 8.924, 10.954], [11.403, 8.504, 4.581], [3.739, 11.373, 1.648], [9.418, 7.135, 11.685], [0.36, 11.183, 0.761], [6.516, 3.69, 3.693], [8.609, 12.084, 6.315], [6.864, 7.867, 7.258], [5.244, 11.74, 8.01], [9.318, 7.623, 9.457], [3.679, 6.283, 9.814], [9.378, 10.115, 1.635], [3.063, 0.067, 7.196], [7.143, 6.869, 9.334], [2.991, 5.469, 5.412], [3.266, 6.372, 1.947], [0.146, 6.973, 1.105], [0.684, 3.904, 2.454], [9.538, 11.954, 9.678], [8.819, 3.507, 4.232], [10.086, 0.067, 2.5], [11.475, 5.736, 2.997], [4.333, 8.538, 9.511], [3.692, 9.625, 5.706]]}}, "structure_relaxed_by_dft": {"cubic_cell_side_angstrom": 12.105, "positions_angstrom": {"C": [[2.25, 10.555, 6.607], [9.884, 11.9, 7.739], [0.174, 11.598, 10.959], [2.124, 10.582, 1.384], [1.77, 9.213, 10.762], [11.477, 10.065, 5.562], [1.876, 7.602, 1.614], [1.694, 10.273, 2.814], [11.643, 0.548, 1.668], [1.732, 11.251, 3.754], [4.553, 7.148, 3.153], [11.927, 9.395, 8.521], [11.142, 0.541, 10.668], [2.566, 9.188, 9.655]], "H": [[6.816, 9.415, 5.414], [5.009, 8.043, 2.691], [1.866, 7.997, 7.308], [4.477, 0.152, 4.506], [2.191, 6.445, 9.511], [6.992, 0.861, 3.889], [1.145, 11.947, 10.563], [3.918, 8.751, 0.229]], "Si": [[4.914, 4.634, 6.56], [5.439, 0.441, 10.194], [12.093, 9.773, 10.41], [10.76, 10.221, 7.25], [0.13, 5.423, 11.369], [0.406, 5.703, 8.978], [8.048, 10.13, 4.954], [7.23, 7.071, 0.337], [7.796, 1.668, 0.498], [1.411, 2.865, 6.538], [9.707, 1.268, 4.585], [9.933, 4.83, 11.144], [7.675, 1.227, 10.296], [9.481, 4.803, 2.405], [0.811, 3.372, 0.109], [0.858, 11.102, 5.406], [0.99, 5.179, 6.673], [6.905, 11.528, 3.464], [6.223, 4.902, 12.084], [10.754, 1.42, 7.351], [1.383, 8.439, 3.267], [6.649, 4.638, 9.753], [4.544, 4.35, 8.841], [8.375, 9.806, 9.899], [4.668, 10.923, 3.822], [9.072, 5.13, 5.962], [11.146, 6.54, 5.993], [2.816, 4.372, 3.159], [11.119, 8.98, 0.347], [9.479, 3.421, 7.491], [9.529, 3.224, 0.646], [0.376, 1.715, 2.946], [3.835, 2.31, 9.887], [3.069, 3.18, 11.93], [3.195, 1.721, 5.462], [1.644, 9.334, 7.96], [3.848, 2.462, 1.909], [5.376, 2.609, 5.466], [7.561, 11.494, 1.222], [7.578, 2.786, 8.612], [7.986, 6.739, 2.563], [8.705, 9.132, 7.692], [11.245, 1.681, 0.162], [6.636, 1.257, 6.987], [2.497, 0.887, 3.376], [1.937, 1.676, 8.579], [5.168, 9.409, 7.486], [11.254, 7.559, 8.261], [10.867, 4.034, 9.189], [11.848, 1.839, 9.398], [2.449, 8.956, 0.415], [6.783, 5.994, 5.938], [0.003, 1.267, 5.388], [5.539, 11.028, 12.066], [9.237, 8.582, 3.527], [3.926, 5.395, 12.002], [3.267, 7.622, 4.526], [6.13, 2.983, 1.48], [6.084, 6.071, 3.71], [6.361, 8.757, 10.879], [11.415, 8.482, 4.597], [3.847, 11.422, 1.6], [9.467, 7.026, 11.8], [0.389, 11.15, 0.747], [6.502, 3.672, 3.67], [8.582, 12.079, 6.327], [6.85, 7.86, 7.255], [5.231, 11.726, 8.011], [9.347, 7.631, 9.591], [3.659, 6.263, 9.829], [9.402, 9.997, 1.643], [3.046, 0.061, 7.207], [7.163, 6.892, 9.335], [2.966, 5.451, 5.386], [3.281, 6.35, 1.935], [0.176, 7.007, 1.053], [0.638, 3.947, 2.418], [9.509, 11.945, 9.694], [8.816, 3.548, 4.232], [10.132, 12.043, 2.578], [11.483, 5.813, 2.936], [4.34, 8.526, 9.517], [3.705, 9.62, 5.689]]}}, "run_times": ["melt and quenches on learned NEPs in LAMMPS, and an anneal on PET-MAD-S 1.6, 6 runs (105 to 108 atoms): 4,857 to 6,970 s each on 4 vCPUs (AMD EPYC).", "r²SCAN+rVV10 relaxation in VASP, 6 runs (105 to 108 atoms): 425 to 1,924 s each on 16 vCPUs (AMD EPYC).", "r²SCAN response to a field in VASP (105 atoms): 2,877 s on 16 vCPUs (AMD EPYC).", "r²SCAN+rVV10 force constants in VASP (105 atoms): 1,168 s on 16 vCPUs (AMD EPYC).", "r²SCAN+rVV10 elastic constants in VASP, 6 runs (105 to 108 atoms): 952 to 1,846 s each on 16 vCPUs (AMD EPYC).", "HSE06 levels in VASP, 4 runs (105 to 108 atoms): 110 to 285 s each on 16 vCPUs (AMD EPYC).", "r²SCAN optical spectrum in VASP, 4 runs (105 to 108 atoms): 530 to 710 s each on 16 vCPUs (AMD EPYC).", "r²SCAN response to a field in VASP, with no result, 3 runs: 83 to 116 s each on 16 vCPUs (AMD EPYC)."]}